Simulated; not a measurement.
{"formula": "YSi2", "space_group": "P6/mmm", "property": "relaxed structure and ground state", "method": {"name": "revPBE+D3", "program": "dft", "in_general": "The crystal is relaxed with density functional theory in a plane-wave PAW code, using revPBE+D3, with spin. That is revPBE, a GGA functional, with the D3(BJ) correction for dispersion forces. DFT starts from a learned potential's guess (PET-MAD or PET-OMat) where that lies near the starting structure, and from the starting structure too where the guess goes far. A few collinear magnetic orders are tried wherever a moment survives, and the relaxation keeps the starting symmetry unless such an order lowers it. All this is at 0 K, for perfectly ordered crystals, without zero-point energy, spin–orbit coupling or a Hubbard U.", "caveats": ["The real crystal lacks some of its Si. This is the ideal structure, with none missing."]}, "values": {"volume_Å3_per_atom": 18.05, "density_g_per_cm3": 4.45, "formation_energy_eV_per_atom": -0.669, "band_gap_eV": 0.0, "magnetic_order": "none"}, "structure": {"cell": {"a": 4.031, "c": 3.849}, "sites": [["Y", "1a", 0, 0, 0], ["Si", "2d", "1/3", "2/3", 0.5]], "relaxed_in": "revPBE+D3", "starting_structure": "a calculated one from the Materials Project", "before_relaxation": {"space_group": "P6/mmm", "cell": {"a": 4.075, "c": 3.99}, "sites": [["Y", "1a", 0, 0, 0], ["Si", "2d", "1/3", "2/3", 0.5]]}}, "notes_on_the_results": {"notes": ["Relaxed YSi₂: space group P6/mmm, 3 atoms in the primitive cell, 18.05 Å³ per atom, 4.45 g/cm³", "Neighbours: Y has 12 Si at 3.02 Å. Si has 3 Si at 2.33 Å and 6 Y at 3.02 Å. The shortest Y–Y distance is 3.85 Å.", "Formation energy: −0.669 eV per atom, from hcp Y (space group P6_3/mmc) and Si (space group Fd-3m).", "Magnetism: no moments. No lower state came from starting with parallel or opposed spins.", "Band gap (revPBE+D3): none, so it is a metal. The density of states at the Fermi level, averaged over about 0.1 eV, is 0.65 per eV per atom."]}, "run_times": {"this_calculation": ["revPBE+D3 single point, 11 runs: from 2 s (3 atoms, 10×10×10 k-mesh, light settings) to 4 s (6 atoms, 450 k-points, spin-polarised, light settings) on 4 vCPUs (AMD EPYC), summing to 34 s.", "revPBE+D3 relaxation, 2 runs (3 atoms): 5 s (810 k-points, 6 steps) and 8 s (17×17×17 k-mesh, 5 steps) on 4 vCPUs (AMD EPYC).", "revPBE+D3 single point with band energies (3 atoms, 10×10×10 k-mesh, bands at 288 k-points): 4 s on 4 vCPUs (AMD EPYC).", "s-dftd3, D3 dispersion energies at several volumes (3 atoms): 1 s on 4 vCPUs (Intel Xeon).", "Together these used 3.5 vCPU-minutes."]}}